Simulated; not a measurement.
{"formula": "MgMn2Au9", "space_group": "P4/mmm", "property": "electric field gradients and quadrupole couplings", "method": {"name": "r²SCAN", "program": "dft", "known_error": "These runs use the DFT code's usual PAW data, as the ground state did."}, "notes": ["The gradients are for atoms at rest. Vzz is the tensor's principal value of largest size. A coupling is the size of eQVzz/h, for the isotope's tabulated quadrupole moment Q (Stone, IAEA, INDC(NDS)-0833, 2021). A site's number counts its element's sites in the structure's order.", "Spin–orbit coupling is left out, which can move the gradients at and beside Au. In our tests it moved some heavy elements' by next to nothing, and Bi's in Bi₂Se₃ by over half.", "The remaining notes are on the crystal's structure and ground state.", "r²SCAN can give a metal moments that are too large, or that the real one lacks, and can choose the wrong order."], "caution": "Some of these results are doubtful; see the notes after them.", "values": {"sites": {"Mg": {"Vzz_1e21_V_per_m2": -0.04}, "Mn": {"Vzz_1e21_V_per_m2": 0.07, "asymmetry": 0.24, "isotope": "55Mn", "quadrupole_coupling_size_MHz": 0.563, "highest_NQR_line_MHz": 0.167}, "Au1": {"Vzz_1e21_V_per_m2": -8.53, "asymmetry": 0.03, "Vzz_axis": "along c", "isotope": "197Au", "quadrupole_coupling_size_MHz": 113, "highest_NQR_line_MHz": 56.4}, "Au2": {"Vzz_1e21_V_per_m2": -6.15, "asymmetry": 0.05, "Vzz_axis": "at right angles to c", "isotope": "197Au", "quadrupole_coupling_size_MHz": 81.4, "highest_NQR_line_MHz": 40.7}, "Au3": {"Vzz_1e21_V_per_m2": -4.89, "asymmetry": 0.33, "Vzz_axis": "along c", "isotope": "197Au", "quadrupole_coupling_size_MHz": 64.7, "highest_NQR_line_MHz": 32.9}, "Au4": {"Vzz_1e21_V_per_m2": -6.81, "asymmetry": 0.05, "Vzz_axis": "at right angles to c", "isotope": "197Au", "quadrupole_coupling_size_MHz": 90.0, "highest_NQR_line_MHz": 45.0}}}, "structure": {"cell": {"a": 4.1, "c": 12.273}, "sites": [["Mg", "1a", 0, 0, 0], ["Mn", "2g", 0, 0, 0.3335], ["Au", "1c", 0.5, 0.5, 0], ["Au", "2e", 0, 0.5, 0.5], ["Au", "2h", 0.5, 0.5, 0.3342], ["Au", "4i", 0, 0.5, 0.1679]], "relaxed_in": "r²SCAN", "starting_structure": "a calculated one from the Alexandria database"}, "ground_state": {"method": "r²SCAN", "program": "dft", "energy_above_hull_meV_per_atom": 39, "magnetic_order": "antiferromagnetic"}, "notes_on_the_results": {"notes": ["At Au1, a coarser mesh of k-points changes the gradient by 5%.", "At Au2, a coarser mesh of k-points changes the gradient by 8%.", "At Au3, a coarser mesh of k-points changes the gradient by 5%.", "At Au4, a coarser mesh of k-points changes the gradient by 6%.", "By Löwdin's projections in the DFT code, Au1's d orbitals hold 9.79 electrons, and dxy + dx²−y² − (dxz + dyz)/2 − dz² is +0.02, with z along the axis of Vzz; Au2's d orbitals hold 9.75 electrons, and dxy + dx²−y² − (dxz + dyz)/2 − dz² is 0.00, with z along the axis of Vzz; Au4's d orbitals hold 9.77 electrons, and dxy + dx²−y² − (dxz + dyz)/2 − dz² is +0.01, with z along the axis of Vzz. These counts move charge from anions to cations, so they compare only between sites with like neighbours, and to about 0.03 electron. A positive imbalance makes Vzz more positive, but uneven p orbitals, which aren't counted, often outweigh it.", "The gradient at Au1, Au2, Au3 and Au4 is less sure than the known error says. Those of linear gold(I) were 11 to 38% too small, and those of square-planar gold(III) up to 1.9 mm/s off, most of all where the measured one is near zero.", "At Mg and Mn, a coarser mesh of k-points may change the gradient by up to a quarter, or by 0.04 × 10²¹ V/m² where it is small.", "At Mg the asymmetry comes out as 0.05, and 25Mg's coupling and highest NQR line as 0.181 and 0.054 MHz. Only Vzz is given as a value, and it shows only that the gradient is near zero, since in a metal so small a one may be mostly the k-mesh's noise.", "The gradients are those of the magnetic state, whose order, uneven filling of the orbitals or slight distortion can give a site a gradient or an asymmetry that the structure's symmetry forbids. Where it makes a site's atoms differ, the largest is given. Vzz runs from −6.15 to −5.37 at Au2. An NQR line leaves out the hyperfine field of that order, which would split it."]}, "run_times": {"this_property": ["r²SCAN single point with electric field gradients (24 atoms, 480 k-points, spin-polarised): 5.7 min on 16 vCPUs (Intel Xeon).", "r²SCAN single point with electric field gradients on a coarser k-mesh as a check (24 atoms, 216 k-points, spin-polarised): 3.7 min on 16 vCPUs (Intel Xeon).", "r²SCAN single point (24 atoms, 216 k-points, spin-polarised): 55 s on 16 vCPUs (AMD EPYC).", "Together these used 2.7 vCPU-hours."]}}